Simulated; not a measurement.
{"material": "P4/mbm Hf₃Si₂(100) on I4/mmm ZrH₂(101)", "family": "joints between two conductors", "design": {"substrate": "ZrH2", "film": "Hf3Si2", "fit": 1}, "method": "One abrupt interface between two stoichiometric slabs in vacuum, at 0 K, with the film strained to the substrate. Indices are on the axes of each space group's standard setting. Each crystal was relaxed beforehand in r²SCAN+rVV10 in VASP. The learned potential PET-MAD ranked its faces and endings, and with D3 chose the arrangement, and but for magnetic metals and some other magnets set the film's thinning and inner displacements and each slab's far face, which DFT holds as they are. r²SCAN+rVV10 in our DFT code (PAW, 480 eV, dipole correction) relaxed up to 6 Å on each side of the interface, and the same atoms of each slab alone, for up to three pairs of endings. The values are those of the pair with the highest work of separation less the cost of its two cuts, which is the potential's less what the bare slabs gain in DFT.", "check_against_measurements": {"summary": "The works were compared with published values for 30 pairs. The 6 pairs of solid elements, whose values rest on estimated surface energies, were 0.27 J/m² off (root mean square), but the 24 of a metal on a carbide, nitride or boride, mostly measured as liquid drops and then raised by 28% (the median by which the solid metals' calculated surface energies exceed their liquids' measured surface tensions), were 1.3 J/m² too high on average, and their differences hardly beat predicting none (1.15 against 1.26 J/m²). The work functions of 41 faces, nearly all of elements, were 0.31 eV off, and 0.11 eV too low on average. Works between other compounds, and the distance, are unchecked. About a fifth of the library was added after this comparison: most of its magnets, ordered alloys and semimetals, every crystal of over 24 atoms, and those with Pr, Nd or a noble gas.", "properties": {"work of separation": {"bar": "missed, with an error in a change of 1.18 J/m², against a bar of 0.45 and 1.44 for predicting no change", "least_change_taken_as_resolved": "1.45 J/m²"}, "contact potential": {"bar": "missed, with an error in a change of 0.41 eV, against a bar of 0.30 and 0.82 for predicting no change", "least_change_taken_as_resolved": "0.45 eV"}}}, "warnings": ["Nothing tests how far the two crystals would react in time, or whether this interface could be grown. Other faces, endings or oxygen contents can give very different values."], "substrate": {"formula": "ZrH2", "space_group": "I4/mmm", "lattice_lengths_A": [3.508, 3.508, 4.443], "face": "(101)", "cells_in_the_ending": 1, "outer_planes_before_relaxing": "H, Zr at 0.7 Å, H at 1.4 Å, H at 2.8 Å", "on_the_relaxed_bare_face": "each element's outermost atom lies at a depth of 0.0 Å for H and 0.9 Å for Zr", "bare_work_function_eV": 3.81}, "film": {"formula": "Hf3Si2", "space_group": "P4/mbm", "lattice_lengths_A": [6.986, 6.986, 3.644], "face": "(100)", "cells_in_the_ending": 1, "outer_planes_before_relaxing": "Hf, Si at 0.3 Å, Hf at 1.2 Å, Si at 2.1 Å", "on_the_relaxed_bare_face": "each element's outermost atom lies at a depth of 0.0 Å for Hf and 0.2 Å for Si", "note": "The lattice lengths are the unstrained crystal's, and the bare levels the strained film's.", "bare_work_function_eV": 3.96}, "fit": "3 cells of Hf₃Si₂(100) on 8 of ZrH₂(101), with [010] along [010], in 79.4 Å² and 156 atoms; the film is strained by +3.6% and +0.4% in the plane and −1.0% along its normal", "values": {"work_of_separation_J_per_m2": 2.55, "shortest_distance_across_A": 2.01, "contact_potential_eV": 0.15}, "standard_errors": {"work_of_separation_J_per_m2": 0.13, "contact_potential_eV": 0.29, "shortest_distance_across_A": 0.03}, "definitions": {"work_of_separation_J_per_m2": "The energy to part the interface into two relaxed slabs, with the film still strained.", "shortest_distance_across_A": "The shortest distance between an atom of the substrate and one of the film.", "contact_potential_eV": "The film's work function less the substrate's, on the bare faces that join.", "standard_errors": "Rough allowances for tied endings, a field in a slab, charge in r²SCAN's bands or a semimetal's gap on the k-mesh. They aren't statistical, and leave out the method's own error."}, "search": ["the learned potential PET-MAD, with D3's dispersion, relaxed 30 placings of 3 pairs of endings, and has a work of separation of 2.67 J/m² for this one", "ZrH₂ ends, before relaxing and in one cell of its face, in H, Zr at 0.7 Å, H at 1.4 Å, H at 2.8 Å", "Hf₃Si₂ ends, before relaxing and in one cell of its face, in Hf, Si at 0.3 Å, Hf at 1.2 Å, Si at 2.1 Å"], "other_endings": ["in the same DFT with Hf₃Si₂ ending in Hf, Si at 0.9 Å, Hf at 1.2 Å, Hf at 2.3 Å, which ranks 0.14 J/m² behind: contact potential −0.43 eV and work of separation 2.29 J/m², with a bare work function of 3.39 eV for Hf₃Si₂ and Hf–H nearest across (its joined cell's furthest atom, of Zr, moved 0.60 Å)", "in the same DFT with Hf₃Si₂ ending in Si, Hf at 0.3 Å, Hf at 1.4 Å, Si at 1.8 Å, which ranks 0.30 J/m² behind: contact potential +0.37 eV and work of separation 2.14 J/m², with a bare work function of 4.19 eV for Hf₃Si₂ and Hf–H nearest across (its joined cell's furthest atom, of H, moved 0.99 Å)", "another pair of endings ties with the first, in this ranking or in the potential's alone, so its values could have come first"], "bonding": "shortest distance across 2.01 Å (Hf–H, the film's atom first); contacts within 1.17 times their covalent radii and 0.7 Å of both atoms' shortest: Hf–H 7.6 per nm² at 2.01–2.39 Å, Si–Zr 6.3 per nm² at 2.66–3.14 Å", "structure": {"cell_A": [[3.695, 5.964, 0.0], [-9.625, 5.964, 0.0], [0.0, 0.0, 38.4]], "symbols": "H Zr H H Zr H H Zr H H Zr H H Zr H H Zr H H Zr H H Zr H H Zr H H Zr H H Zr H H Zr H H Zr H H Zr H H Zr H H Zr H H Zr H H Zr H H Zr H H Zr H H Zr H H Zr H H Zr H H Zr H H Zr H H Zr H H Zr H H Zr H H Zr H H Zr H H Zr H H Zr H Hf Si Hf Si Hf Hf Si Hf Si Hf Hf Si Hf Si Hf Hf Si Hf Si Hf Hf Si Hf Si Hf Hf Si Hf Si Hf Hf Si Hf Si Hf Hf Si Hf Si Hf Hf Si Hf Si Hf Hf Si Hf Si Hf Hf Si Hf Si Hf Hf Si Hf Si Hf", "substrate_atoms": 96, "positions_from_the_learned_potential_A": [[-3.88, 4.47, 7.29], [-5.52, 5.48, 8.15], [-2.38, 3.53, 8.81], [-5.74, 5.62, 10.18], [-2.6, 3.67, 10.94], [-4.27, 4.7, 11.62], [-2.74, 3.77, 13.0], [-4.4, 4.8, 13.66], [-6.05, 5.81, 14.32], [-4.48, 4.85, 15.73], [-1.14, 8.81, 16.34], [-3.06, 3.76, 17.02], [-5.36, 7.45, 7.29], [-7.0, 8.46, 8.15], [-3.87, 6.52, 8.81], [-7.22, 8.6, 10.18], [-4.08, 6.65, 10.94], [-5.75, 7.69, 11.62], [-4.25, 6.75, 13.01], [-5.9, 7.8, 13.7], [-7.54, 8.83, 14.48], [-5.99, 7.94, 15.83], [-6.08, 5.99, 16.38], [-4.48, 6.72, 17.49], [-8.69, 7.45, 7.29], [-0.7, 2.5, 8.15], [-7.2, 6.52, 8.81], [-0.93, 2.63, 10.18], [-7.41, 6.65, 10.94], [0.55, 1.72, 11.62], [-7.55, 6.74, 13.0], [0.43, 1.84, 13.66], [-1.24, 2.85, 14.36], [0.39, 1.89, 15.76], [-9.31, 5.79, 16.34], [-7.67, 6.89, 17.55], [-0.55, 4.47, 7.29], [-2.19, 5.48, 8.15], [0.95, 3.53, 8.81], [-2.41, 5.62, 10.18], [0.73, 3.67, 10.94], [-0.94, 4.7, 11.62], [0.56, 3.79, 13.0], [-1.1, 4.83, 13.7], [-2.75, 5.81, 14.49], [-1.13, 4.89, 15.81], [-1.29, 2.91, 16.43], [0.26, 3.97, 17.39], [-2.03, 7.45, 7.29], [-3.67, 8.46, 8.15], [-0.54, 6.52, 8.81], [-3.89, 8.6, 10.18], [-0.75, 6.65, 10.94], [-2.42, 7.69, 11.62], [-0.92, 6.76, 13.0], [-2.61, 7.77, 13.71], [-4.24, 8.79, 14.52], [-2.79, 7.73, 15.81], [-2.79, 5.8, 16.67], [-1.12, 6.88, 17.01], [-7.21, 4.47, 7.29], [-5.15, 11.44, 8.15], [-2.02, 9.5, 8.81], [-5.38, 11.58, 10.18], [-2.24, 9.64, 10.94], [-3.9, 10.67, 11.62], [-2.38, 9.71, 12.99], [-4.04, 10.72, 13.67], [-9.38, 5.82, 14.3], [-7.7, 4.83, 15.71], [-4.31, 8.73, 16.83], [-6.36, 4.06, 16.99], [-6.85, 10.43, 7.29], [1.14, 5.48, 8.15], [-5.35, 9.5, 8.81], [0.92, 5.62, 10.18], [-5.57, 9.64, 10.94], [2.39, 4.7, 11.62], [-5.73, 9.73, 13.01], [2.22, 4.8, 13.68], [0.6, 5.83, 14.42], [2.17, 4.87, 15.79], [-7.67, 8.9, 16.66], [-5.91, 9.84, 16.7], [-2.4, 1.49, 7.29], [-0.34, 8.46, 8.15], [2.79, 6.52, 8.81], [-0.56, 8.6, 10.18], [2.58, 6.65, 10.94], [0.91, 7.69, 11.62], [-1.25, 0.79, 12.99], [0.77, 7.77, 13.66], [-0.88, 8.79, 14.3], [-3.02, 1.87, 15.74], [0.55, 5.92, 16.56], [-1.3, 0.91, 17.01], [-4.93, 7.96, 31.11], [-4.36, 5.29, 30.9], [-2.1, 8.95, 30.16], [-3.47, 6.73, 29.2], [-6.17, 5.96, 28.86], [-4.33, 8.93, 27.87], [-5.34, 3.72, 27.52], [-3.95, 5.96, 26.63], [-2.56, 8.21, 25.8], [-6.76, 5.01, 25.46], [-4.91, 7.99, 24.4], [-4.4, 5.22, 24.06], [-2.11, 8.95, 23.23], [-3.52, 6.71, 22.32], [-6.19, 5.94, 22.0], [-4.33, 8.92, 20.95], [-5.3, 3.72, 20.69], [-4.14, 6.08, 19.58], [-2.37, 8.08, 18.89], [-6.86, 4.79, 18.82], [1.49, 3.99, 31.11], [-7.57, 7.28, 30.9], [-5.31, 10.94, 30.16], [-6.68, 8.72, 29.2], [0.24, 1.98, 28.86], [2.09, 4.96, 27.87], [-8.55, 5.71, 27.52], [-7.16, 7.95, 26.63], [-5.77, 10.19, 25.8], [-0.34, 1.03, 25.46], [1.51, 4.01, 24.4], [-7.61, 7.21, 24.06], [-5.3, 10.92, 23.23], [-6.68, 8.67, 22.33], [0.28, 1.97, 22.02], [2.1, 4.92, 21.05], [-8.57, 5.72, 20.68], [-7.06, 7.83, 19.59], [-5.89, 10.22, 18.86], [-0.46, 1.04, 18.85], [-1.72, 5.98, 31.11], [-1.16, 3.31, 30.9], [1.11, 6.96, 30.16], [-0.27, 4.74, 29.2], [-2.96, 3.97, 28.86], [-1.12, 6.95, 27.87], [-2.13, 1.73, 27.52], [-0.74, 3.98, 26.63], [0.65, 6.22, 25.8], [-3.55, 3.02, 25.46], [-1.7, 6.0, 24.4], [-1.2, 3.24, 24.06], [1.11, 6.95, 23.26], [-0.28, 4.7, 22.32], [-2.97, 3.99, 22.0], [-1.15, 6.94, 21.06], [-2.09, 1.79, 20.78], [-0.59, 3.99, 19.53], [0.64, 6.32, 19.19], [-3.42, 3.1, 18.87]], "relaxed_positions_A": [[-3.88, 4.47, 7.29], [-5.52, 5.48, 8.15], [-2.38, 3.53, 8.81], [-5.74, 5.62, 10.18], [-2.6, 3.67, 10.94], [-4.27, 4.7, 11.62], [-2.75, 3.77, 13.0], [-4.42, 4.82, 13.68], [-6.06, 5.83, 14.34], [-4.48, 4.88, 15.75], [-1.14, 8.81, 16.34], [-3.08, 3.78, 17.04], [-5.36, 7.45, 7.29], [-7.0, 8.46, 8.15], [-3.87, 6.52, 8.81], [-7.22, 8.6, 10.18], [-4.08, 6.65, 10.94], [-5.75, 7.69, 11.62], [-4.27, 6.76, 13.02], [-5.93, 7.82, 13.73], [-7.55, 8.85, 14.49], [-6.0, 7.94, 15.87], [-6.08, 6.02, 16.41], [-4.49, 6.76, 17.49], [-8.69, 7.45, 7.29], [-0.7, 2.5, 8.15], [-7.2, 6.52, 8.81], [-0.93, 2.63, 10.18], [-7.41, 6.65, 10.94], [0.55, 1.72, 11.62], [-7.56, 6.75, 13.0], [0.42, 1.85, 13.71], [-1.26, 2.85, 14.38], [0.38, 1.89, 15.79], [-9.32, 5.79, 16.4], [-7.65, 6.8, 17.67], [-0.55, 4.47, 7.29], [-2.19, 5.48, 8.15], [0.95, 3.53, 8.81], [-2.41, 5.62, 10.18], [0.73, 3.67, 10.94], [-0.94, 4.7, 11.62], [0.56, 3.79, 13.01], [-1.12, 4.83, 13.72], [-2.76, 5.83, 14.48], [-1.15, 4.89, 15.83], [-1.3, 2.94, 16.49], [0.25, 4.0, 17.42], [-2.03, 7.45, 7.29], [-3.67, 8.46, 8.15], [-0.54, 6.52, 8.81], [-3.89, 8.6, 10.18], [-0.75, 6.65, 10.94], [-2.42, 7.69, 11.62], [-0.93, 6.77, 13.01], [-2.63, 7.79, 13.73], [-4.26, 8.82, 14.51], [-2.8, 7.76, 15.82], [-2.8, 5.85, 16.7], [-1.13, 6.9, 17.01], [-7.21, 4.47, 7.29], [-5.15, 11.44, 8.15], [-2.02, 9.5, 8.81], [-5.38, 11.58, 10.18], [-2.24, 9.64, 10.94], [-3.9, 10.67, 11.62], [-2.39, 9.72, 13.0], [-4.05, 10.74, 13.71], [-9.4, 5.83, 14.33], [-7.7, 4.81, 15.73], [-4.31, 8.79, 16.8], [-6.36, 4.07, 17.01], [-6.85, 10.43, 7.29], [1.14, 5.48, 8.15], [-5.35, 9.5, 8.81], [0.92, 5.62, 10.18], [-5.57, 9.64, 10.94], [2.39, 4.7, 11.62], [-5.74, 9.75, 13.03], [2.2, 4.82, 13.7], [0.57, 5.84, 14.42], [2.18, 4.86, 15.82], [-7.67, 8.91, 16.69], [-5.93, 9.84, 16.59], [-2.4, 1.49, 7.29], [-0.34, 8.46, 8.15], [2.79, 6.52, 8.81], [-0.56, 8.6, 10.18], [2.58, 6.65, 10.94], [0.91, 7.69, 11.62], [-1.25, 0.8, 13.0], [0.76, 7.78, 13.69], [-0.89, 8.81, 14.3], [-3.03, 1.89, 15.75], [0.55, 5.93, 16.58], [-1.3, 0.92, 17.04], [-4.97, 7.98, 31.18], [-4.4, 5.31, 30.97], [-2.14, 8.97, 30.23], [-3.51, 6.75, 29.26], [-6.21, 5.98, 28.93], [-4.37, 8.95, 27.93], [-5.38, 3.74, 27.58], [-3.99, 5.98, 26.69], [-2.6, 8.23, 25.86], [-6.8, 5.03, 25.52], [-4.95, 8.01, 24.46], [-4.44, 5.24, 24.12], [-2.16, 8.98, 23.28], [-3.56, 6.74, 22.38], [-6.22, 5.97, 22.05], [-4.37, 8.95, 20.97], [-5.35, 3.75, 20.71], [-4.16, 6.07, 19.64], [-2.39, 8.08, 18.87], [-6.93, 4.81, 18.84], [1.45, 4.01, 31.18], [-7.61, 7.3, 30.97], [-5.35, 10.96, 30.23], [-6.72, 8.74, 29.26], [0.2, 2.0, 28.93], [2.05, 4.98, 27.93], [-8.59, 5.73, 27.58], [-7.2, 7.97, 26.69], [-5.81, 10.22, 25.86], [-0.38, 1.05, 25.52], [1.47, 4.04, 24.46], [-7.65, 7.23, 24.12], [-5.33, 10.94, 23.27], [-6.71, 8.69, 22.37], [0.24, 2.0, 22.06], [2.05, 4.93, 21.09], [-8.62, 5.72, 20.71], [-7.1, 7.83, 19.65], [-5.99, 10.23, 18.85], [-0.52, 1.06, 18.9], [-1.76, 6.0, 31.18], [-1.2, 3.33, 30.97], [1.07, 6.98, 30.23], [-0.31, 4.76, 29.26], [-3.0, 3.99, 28.93], [-1.16, 6.97, 27.93], [-2.17, 1.75, 27.58], [-0.78, 4.0, 26.69], [0.61, 6.24, 25.86], [-3.59, 3.04, 25.52], [-1.74, 6.02, 24.46], [-1.24, 3.26, 24.12], [1.08, 6.97, 23.31], [-0.33, 4.73, 22.38], [-3.02, 4.02, 22.06], [-1.21, 6.97, 21.11], [-2.15, 1.8, 20.83], [-0.7, 4.03, 19.62], [0.56, 6.33, 19.21], [-3.45, 3.1, 18.89]], "largest_force_eV_per_A": 0.046}, "run_times": ["structure search with the learned potential PET-MAD and D3 (156 atoms): 167 s on 16 vCPUs (Intel Xeon).", "r²SCAN+rVV10 relaxation of a slab in our DFT code, 7 runs (60 to 156 atoms): 68 to 703 s each on 16 vCPUs (Intel Xeon).", "r²SCAN+rVV10 single point of a slab in our DFT code, 7 runs (60 to 156 atoms): 87 to 521 s each on 16 vCPUs (Intel Xeon)."]}